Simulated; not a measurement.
{"formula": "Sr2(CN2)ICl", "space_group": "Cm", "property": "electric field gradients and quadrupole couplings", "method": {"name": "r²SCAN", "program": "dft", "known_error": "In our tests on 74 crystals, 83 quadrupole couplings of various elements lay typically 10% from the measured ones, and within 25% four times in five, though small ones can be far off."}, "notes": ["The gradients are for atoms at rest. Vzz is the tensor's principal value of largest size. A coupling is the size of eQVzz/h, for the isotope's tabulated quadrupole moment Q (Stone, IAEA, INDC(NDS)-0833, 2021). A site's number counts its element's sites in the structure's order.", "Spin–orbit coupling is left out, which can move the gradients at and beside I. In our tests it moved some heavy elements' by next to nothing, and Bi's in Bi₂Se₃ by over half.", "The remaining notes are on the crystal's structure and ground state.", "The gap in r²SCAN is typically 20 to 30% too narrow, by our tests."], "caution": "Some of these results are doubtful; see the notes after them.", "values": {"sites": {"Sr1": {"Vzz_1e21_V_per_m2": -4.56, "asymmetry": 0.96, "isotope": "87Sr", "quadrupole_coupling_size_MHz": 33.7, "highest_NQR_line_MHz": 5.17}, "Sr2": {"Vzz_1e21_V_per_m2": 3.0, "asymmetry": 0.33, "isotope": "87Sr", "quadrupole_coupling_size_MHz": 22.1, "highest_NQR_line_MHz": 3.65}, "C": {"Vzz_1e21_V_per_m2": -4.23, "asymmetry": 0.04}, "N1": {"Vzz_1e21_V_per_m2": 1.53, "asymmetry": 0.05, "isotope": "14N", "quadrupole_coupling_size_MHz": 0.754, "highest_NQR_line_MHz": 0.576}, "N2": {"Vzz_1e21_V_per_m2": 1.12, "asymmetry": 0.44, "isotope": "14N", "quadrupole_coupling_size_MHz": 0.553, "highest_NQR_line_MHz": 0.476}, "I": {"Vzz_1e21_V_per_m2": -6.28, "asymmetry": 0.37, "isotope": "127I", "quadrupole_coupling_size_MHz": 104, "highest_NQR_line_MHz": 30.5}, "Cl": {"Vzz_1e21_V_per_m2": -2.9, "asymmetry": 0.73, "Vzz_axis": "along c", "isotope": "35Cl", "quadrupole_coupling_size_MHz": 5.73, "highest_NQR_line_MHz": 3.11}}}, "structure": {"cell": {"a": 9.608, "b": 4.33, "c": 8.519, "beta": 96.26}, "sites": [["Sr", "2a", 0, 0, 0], ["Sr", "2a", 0.3714, 0, 0.6154], ["C", "2a", 0.683, 0, 0.8189], ["N", "2a", 0.5655, 0, 0.8638], ["N", "2a", 0.8002, 0, 0.7742], ["I", "2a", 0.3195, 0, 0.1997], ["Cl", "2a", 0.0616, 0, 0.5308]], "relaxed_in": "r²SCAN", "starting_structure": "a calculated one from the Open Quantum Materials Database"}, "ground_state": {"method": "r²SCAN", "program": "dft", "energy_above_hull_meV_per_atom": 15, "magnetic_order": "none"}, "notes_on_the_results": {"notes": ["By Löwdin's projections, Cl's p orbital along the axis of Vzz holds 1.88 electrons, and the two across it 1.83 each on average. These counts move charge from anions to cations, so they compare only between sites with like neighbours, and to about 0.03 electron. In our tests an imbalance of under 0.2 electron followed the gradient poorly.", "Where the asymmetry is near 1, Vzz's sign and axis say little."]}, "run_times": {"this_property": ["r²SCAN single point with electric field gradients (7 atoms, 243 k-points): 18 s on 4 vCPUs (Intel Xeon).", "r²SCAN single point (7 atoms, 243 k-points): 17 s on 4 vCPUs (Intel Xeon).", "Together these used 2.3 vCPU-minutes."]}}